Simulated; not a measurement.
{"formula": "Ga2O3", "space_group": "R-3c", "property": "a dopant's or impurity's charge states, levels and formation energy", "of": {"defect": "La on Ga's site"}, "series": ["Guests on Ga's site in Ga2O3 (R-3c)", "La on Ga's site in different crystals"], "results": {"r²SCAN": {"method": {"name": "r²SCAN supercell at one k-point, searched from several starting structures in PBEsol, corrected for its size, and set against HSE06's band edges, with the energies of the states that are stable or nearly so from a larger supercell of 190 atoms", "program": "VASP 6.6.1 for the supercells and the alignment of the band edges, and our DFT code for the host's permittivities, gap in HSE06 and competing phases, with our own scripts for the search, the relaxations and the size correction", "known_error": "As it's run here, against 16 measured levels of s and p elements on a site (12 in Si or Ge), this method was 0.09 eV off on average, or 7% of the gap (34% at worst), where guessing mid-gap is 31% off. That passed our mark. It gave no value for 2 more. The tests of the method as it's run here weren't blind: the calculation, and our rules for which values count, were refined after results on those cases had been seen, though nothing was fitted to them. Localised holes have come out as much as 0.8 eV too deep, which for Zn in Ga₂O₃ was 108% of the measured depth. Formation energies were checked only for 8 interstitial 3d metals in Si, and were 0.43 eV (16%) from measured ones on average, and mostly too low.", "formation_energies": "They are VASP's, all raised by 0.01 eV, which is our DFT code's difference from it on single points at a charge of 0, each with its own elements. That is because VASP's PAW files here are lighter."}, "values": {"host_band_gap_in_HSE06_eV": 4.64, "stable_charges": [1, 0], "further_charges_may_be_stable": true, "transition_levels": [{"charges": "+1/0", "rests_on": "the carrier's orbital in the distorted cell without it, which avoids self-interaction", "above_valence_band_eV": 1.08, "below_conduction_band_eV": 3.56, "kind": "hole localised at the defect"}], "formation_energy_with_fermi_level_at_valence_band_top_eV": {"+2": 2.12, "+1": 1.87, "0": 2.95}, "formation_energy_with_fermi_level_in_mid_gap_eV": 2.95, "growth_for_these_energies": {"favours_the_defect": "most", "chemical_potentials_from_elements_at_0_K_eV": {"La": -4.66, "Ga": -0.17}, "in_equilibrium_with": ["solid La₃Ga₅O₁₂ from the Materials Project"]}, "unpaired_electrons": {"+1": 1, "0": 0}, "capture_of_a_carrier": {"charge_before": 1, "captures": "electron", "zero_phonon_line_eV": 3.56, "relaxation_energy_eV": 1.29, "mean_phonon_energy_meV": 67, "huang_rhys_factor": 19.1, "classical_barrier_to_nonradiative_capture_eV": 1.01, "emission_peak_if_radiative_eV": 2.27, "emission_width_at_300_K_eV": 0.75}}, "bader_charges": {"method": "Bader's partition of r²SCAN's density in our DFT code, on VASP's structures and spins, in units of e. They are usually much smaller than formal charges.", "by_the_cell's_charge": {"0": {"guest": 2.1, "atom_that_it_replaces": 2.01, "nearest_neighbours": [{"element": "O", "count": 6, "mean_charge": -1.34, "in_the_perfect_crystal": -1.34}]}}}, "second_code": {"method": "Our DFT code repeated the stable states in r²SCAN as single points on VASP's structures and spins, with its own PAW files and its own energies of the elements. It then searched each for a lower electronic state, with the spin free and the atoms held. The structures, the band edges, any change in a larger supercell and any hydrogen-like estimate are taken from the first calculation, so those aren't checked. For a localised carrier only the closed shell at its structure was repeated, since its energy is taken from that.", "levels_above_valence_band": {"(+1/0)": {"VASP_eV": 1.08, "dft_eV": 1.07, "difference_as_percent_of_the_gap": -0.1}}, "formation_energy_from_the_elements_in_mid_gap": {"VASP_eV": -1.55, "dft_eV": -1.54, "difference_as_percent": 0.9}, "search_by_charge": {"0": "It found no state more than 0.05 eV lower."}}}, "HSE06": {"method": {"name": "HSE06 supercell at one k-point, with the atoms relaxed from where r²SCAN left them after a search in PBEsol, and corrected for its size, with r²SCAN's changes of energy in a larger supercell of 190 atoms", "program": "Our DFT code, after the semilocal runs in VASP 6.6.1, with our own scripts for the search, the relaxations and the size correction", "known_error": "As it's run here, against 18 measured levels of s and p elements on a site (13 in Si or Ge), this method was 0.08 eV off on average, or 9% of the gap (36% at worst), and mostly too high, where guessing mid-gap is 32% off. That passed our mark. The tests of the method as it's run here weren't blind: the calculation, and our rules for which values count, were refined after results on those cases had been seen, though nothing was fitted to them. It usually binds a localised hole less deeply than the study in r²SCAN does."}, "values": {"host_band_gap_eV": 4.64, "stable_charges": [1, 0], "further_charges_may_be_stable": true, "transition_levels": [{"charges": "+1/0", "above_valence_band_eV": 0.66, "below_conduction_band_eV": 3.98}], "capture_of_a_carrier": {"charge_before": 1, "captures": "electron", "zero_phonon_line_eV": 3.98, "relaxation_energy_eV": 1.46, "mean_phonon_energy_meV": 69, "huang_rhys_factor": 21.3, "classical_barrier_to_nonradiative_capture_eV": 1.08, "emission_peak_if_radiative_eV": 2.51, "emission_width_at_300_K_eV": 0.8}}}, "DD-RSH-CAM": {"method": {"name": "DD-RSH-CAM supercell at one k-point, with the atoms relaxed from where r²SCAN left them after a search in PBEsol, and corrected for its size, with r²SCAN's changes of energy in a larger supercell of 190 atoms", "program": "Our DFT code, after the semilocal runs in VASP 6.6.1, with our own scripts for the search, the relaxations and the size correction", "known_error": "As it's run here, against 16 measured levels of s and p elements on a site (13 in Si or Ge), this method was 0.10 eV off on average, or 10% of the gap (42% at worst), and mostly too high, where guessing mid-gap is 31% off. That passed our mark. It gave no value for 2 more. The tests of the method as it's run here weren't blind: the calculation, and our rules for which values count, were refined after results on those cases had been seen, though nothing was fitted to them. Localised holes have come out over 1 eV too deep, which for Li in MgO is over 150% of the measured depth."}, "values": {"host_band_gap_eV": 5.89, "stable_charges": [1, 0], "further_charges_may_be_stable": true, "transition_levels": [{"charges": "+1/0", "above_valence_band_eV": 1.63, "below_conduction_band_eV": 4.26}], "capture_of_a_carrier": {"charge_before": 1, "captures": "electron", "zero_phonon_line_eV": 4.26, "relaxation_energy_eV": 1.67, "mean_phonon_energy_meV": 60, "huang_rhys_factor": 28.0, "classical_barrier_to_nonradiative_capture_eV": 1.0, "emission_peak_if_radiative_eV": 2.59, "emission_width_at_300_K_eV": 0.82}}}}, "agreement": "The functionals r²SCAN, HSE06 and DD-RSH-CAM agree that this defect can turn positive (a donor level), and that it is stable at a charge of +1 and 0. A level counts here however deep it is, and needn't dope the crystal. Further charges may be stable in each. The one level that can be compared is (+1/0): r²SCAN, HSE06 and DD-RSH-CAM put it 23%, 14% and 28% of the way up their gaps, and differ by 14% of the gap. These results aren't independent: the hybrids start from r²SCAN's structures and spins, or from each other's, and try no other charge, and r²SCAN takes HSE06's band edges.", "formation_energy_from_the_elements_in_mid_gap": {"about": "The guest comes from its element at 0 K, and any atom that it replaces returns to its own, so no compound limits their chemical potentials. The Fermi level is in the middle of HSE06's gap, and each method has its own lowest charge there. The elements have r²SCAN's structures and magnetic orders in each method, but for weak moments and moves worth under 0.05 eV, and any change that r²SCAN found in a larger supercell is added in each. Unless it's noted otherwise, the r²SCAN and rev-vdW-DF2 values are VASP's, shifted by our DFT code's difference from it on single points in r²SCAN. The HSE06 value comes from the same code and supercells as its levels, with no dispersion forces. The rev-vdW-DF2 value comes from single points in VASP on r²SCAN's structures and spins, at each charge within 0.5 eV of the lowest in r²SCAN. HSE06's and rev-vdW-DF2's formation energies haven't been checked against measurements. HSE06's value rests on elemental La, and a hybrid is poorly suited to a metal with partly filled d bands.", "r²SCAN": {"program": "VASP, shifted towards our DFT code", "charge": 0, "energy_eV": -1.54}, "HSE06": {"program": "our DFT code", "charge": 0, "energy_eV": -1.58, "by_charge_with_fermi_level_at_valence_band_top_eV": {"+1": -2.24, "0": -1.58}}, "rev-vdW-DF2": {"program": "VASP, shifted towards our DFT code", "charge": 0, "energy_eV": -1.4}, "agreement": {"on_the_sign": "they agree", "spread_eV": 0.18, "spread_as_percent_of_the_mean_size": 12}}, "explaining_quantities": {"about": "These are for the first supercell, and the charges that came out stable, except those whose energy is only an estimate. Each functional relaxes from the last one's structure, and stops once it's predicted to gain under 8 meV more (16 in r²SCAN, after its first step), so distances may be a few hundredths of an Å off its own minimum, or still the last one's. One k-point can split bonds that should be equal, by as much as 6% for a soft centre in a narrow gap, and so a splitting of that size doesn't show a real distortion. A guest's move off its site may be false too. Orbitals are Kohn–Sham ones at the supercell's one k-point, which misses the band edges, and count from that functional's own valence-band top with no correction for the cell's charge, so they aren't transition levels. The nearest atoms needn't all be bonded.", "host_band_edges_on_r²SCAN's_structure_with_the_mean_potentials_aligned": {"r²SCAN": {"valence_band_top_eV": 0.0, "conduction_band_bottom_eV": 3.54}, "HSE06": {"valence_band_top_eV": -0.8, "conduction_band_bottom_eV": 3.83}}, "host_static_permittivity_in_r²SCAN_principal_values": [12.3, 12.3, 18.1], "r²SCAN": {"moments_and_shares": "within VASP's atomic spheres", "nearest_atoms_of_the_replaced_atom_Å": {"O": [1.93, 1.93, 1.93, 2.07, 2.07, 2.07]}, "by_charge": {"+1": {"nearest_atoms_Å": {"O": [2.18, 2.2, 2.27, 2.49, 2.5, 2.54]}, "guest_off_its_site_Å": 0.52, "largest_move_of_a_host_atom_Å": 0.58, "percent_of_the_trapped_carrier_on_the_guest": 6}, "0": {"nearest_atoms_Å": {"O": [2.18, 2.18, 2.18, 2.53, 2.53, 2.53]}, "guest_off_its_site_Å": 0.51, "largest_move_of_a_host_atom_Å": 0.42, "the_cell's_moment_μB": 0, "highest_filled_orbital": {"eV": 0.4, "percent_on_the_guest": 9}, "lowest_empty_orbital": {"eV": 4.86, "percent_on_the_guest": 0}}}}, "HSE06": {"moments_and_shares": "Hirshfeld's and Voronoi's, in our DFT code", "nearest_atoms_of_the_replaced_atom_Å": {"O": [1.93, 1.93, 1.93, 2.07, 2.07, 2.07]}, "by_charge": {"+3": {"is_settled": false, "nearest_atoms_Å": {"O": [2.21, 2.25, 2.27, 2.44, 2.48, 2.58, 2.65]}, "guest_off_its_site_Å": 0.63, "largest_move_of_a_host_atom_Å": 1.05, "the_cell's_moment_μB": 1, "moment_on_the_guest_μB": 0.03, "highest_filled_orbital": {"eV": -0.02, "percent_on_the_guest": 2}, "lowest_empty_orbital": {"eV": 2.51, "percent_on_the_guest": 3}}, "+1": {"nearest_atoms_Å": {"O": [2.19, 2.19, 2.28, 2.49, 2.49, 2.54]}, "guest_off_its_site_Å": 0.51, "largest_move_of_a_host_atom_Å": 0.6, "the_cell's_moment_μB": 1, "moment_on_the_guest_μB": 0.03, "highest_filled_orbital": {"eV": 0.18, "percent_on_the_guest": 4}, "lowest_empty_orbital": {"eV": 2.27, "percent_on_the_guest": 4}}, "0": {"nearest_atoms_Å": {"O": [2.18, 2.18, 2.19, 2.51, 2.51, 2.51]}, "guest_off_its_site_Å": 0.49, "largest_move_of_a_host_atom_Å": 0.42, "the_cell's_moment_μB": 0, "highest_filled_orbital": {"eV": 0.36, "percent_on_the_guest": 6}, "lowest_empty_orbital": {"eV": 5.97, "percent_on_the_guest": 0}}}}, "DD-RSH-CAM": {"moments_and_shares": "Hirshfeld's and Voronoi's, in our DFT code", "nearest_atoms_of_the_replaced_atom_Å": {"O": [1.93, 1.93, 1.93, 2.07, 2.07, 2.07]}, "by_charge": {"+3": {"is_settled": false, "nearest_atoms_Å": {"O": [2.22, 2.26, 2.27, 2.43, 2.48, 2.59, 2.66]}, "guest_off_its_site_Å": 0.61, "largest_move_of_a_host_atom_Å": 1.03, "the_cell's_moment_μB": 1, "moment_on_the_guest_μB": 0.01, "highest_filled_orbital": {"eV": 0.0, "percent_on_the_guest": 2}, "lowest_empty_orbital": {"eV": 4.56, "percent_on_the_guest": 2}}, "+1": {"nearest_atoms_Å": {"O": [2.2, 2.2, 2.29, 2.49, 2.5, 2.56]}, "guest_off_its_site_Å": 0.51, "largest_move_of_a_host_atom_Å": 0.62, "the_cell's_moment_μB": 1, "moment_on_the_guest_μB": 0.01, "highest_filled_orbital": {"eV": 0.19, "percent_on_the_guest": 4}, "lowest_empty_orbital": {"eV": 4.36, "percent_on_the_guest": 2}}, "0": {"nearest_atoms_Å": {"O": [2.18, 2.18, 2.19, 2.52, 2.52, 2.52]}, "guest_off_its_site_Å": 0.49, "largest_move_of_a_host_atom_Å": 0.42, "the_cell's_moment_μB": 0, "highest_filled_orbital": {"eV": 0.31, "percent_on_the_guest": 6}, "lowest_empty_orbital": {"eV": 7.3, "percent_on_the_guest": 0}}}}}, "structure": {"host": {"relaxed_in": "r²SCAN", "relaxed_by": "our DFT code", "cell": {"a": 4.986, "c": 13.444}, "sites": [["Ga", "12c", 0, 0, 0.1446], ["O", "18e", 0.3036, 0, 0.25]], "starting_structure": "a measured one from the Crystallography Open Database"}, "defect_in_r²SCAN": {"supercell_vectors_Å": [[-4.986, -8.635, 0.0], [-9.971, 0.0, 0.0], [-4.986, -2.878, -8.962]], "the_16_nearest_atoms_from_the_guest_by_charge_Å": {"+1": [["O", -2.15, 0.21, -0.32], ["O", 1.13, 1.86, -0.3], ["O", 0.95, -2.03, -0.35], ["O", -0.78, -1.31, 1.96], ["O", 1.55, 0.1, 1.96], ["O", -0.84, 1.41, 1.94], ["O", 1.62, -0.05, -2.39], ["O", -0.97, -1.27, -2.42], ["O", -0.78, 1.59, -2.42], ["Ga", -0.03, -2.88, 1.23], ["Ga", 2.49, 1.57, 1.15], ["O", -1.5, -2.77, -0.32], ["O", 3.17, 0.2, -0.3], ["Ga", -2.62, -1.41, -1.17], ["Ga", 2.6, -1.42, -1.21], ["Ga", -2.57, 1.53, 1.14]], "0": [["O", 1.17, 1.82, -0.32], ["O", -2.16, 0.11, -0.32], ["O", 0.99, -1.92, -0.31], ["O", 1.58, 0.05, 1.97], ["O", -0.75, -1.39, 1.97], ["O", -0.83, 1.35, 1.97], ["O", -0.93, -1.4, -2.43], ["O", -0.75, 1.5, -2.43], ["O", 1.68, -0.11, -2.43], ["Ga", 2.53, 1.5, 1.15], ["Ga", 0.03, -2.94, 1.15], ["Ga", -2.57, 1.45, 1.15], ["Ga", 2.6, -1.48, -1.17], ["Ga", -2.59, -1.51, -1.17], ["Ga", -0.02, 2.99, -1.17], ["O", 3.21, 0.14, -0.3]]}}}, "notes": {"on all the methods": ["Charges from +4 to −2 were calculated, in a supercell of 80 atoms whose images lie 10.0 Å apart. There, at one mean-value k-point, away from Γ, VASP relaxed 74 defect structures with PBEsol, and then, with r²SCAN, the best at each charge that the defect held. A relaxation stops, often at its first step in the second functional, once it is predicted to gain under 4 meV more in the first or 8 meV in the second (16 after its first step), and that gain is counted. One that runs out of steps may have up to 50 meV left. The size correction (after Kumagai and Oba) uses a static permittivity of 12.3 to 18.1 by axis. Of the structures in PBEsol, 28 began from random distortions, at charges of +3, +2 and 0, and ten of these came to no usable end. Where PBEsol left other forms near the best there, the lowest few were relaxed in r²SCAN too. Last, one in PBEsol began from the best structure of a nearby charge. That stage found no clearly lower state that is counted.", "An electron that might trap itself beside it wasn't sought.", "Only the nearest neighbours are listed, so longer bonds may be left out.", "Every value leaves out spin–orbit coupling, which in r²SCAN hardly changes the host's gap.", "The host was relaxed with its symmetry kept. On a coarser k-mesh that both codes took, VASP's gap with the supercell's PAW files differs from our DFT code's in HSE06 by −0.019 eV (−0.4%), and in DD-RSH-CAM by −0.041 eV (−0.7%). The conduction-band bottom is set by our DFT code's gap, so depths below it from VASP's cells would change by as much against VASP's own.", "DD-RSH-CAM's share of exact exchange comes from the electronic permittivity in r²SCAN, and wasn't made self-consistent. Fitted to the screening in the random-phase approximation on r²SCAN's bands, its inverse range is 1.53 Å⁻¹.", "The search can still miss a lower structure. In 91 settled defects of a random sample, twelve further random starting structures at each charge that they held lowered the least energy at some Fermi level by over 0.1 eV in 11, in r²SCAN's first supercell. The median of those falls was 0.4 eV (17% of the gap), and the largest 1.9 eV. Counting unstable charges too, 27 of 424 states fell by over 0.1 eV. This record's values include no such further random structures.", "To scale any error here, 0.1 eV is 2.2% of this crystal's gap in HSE06. The tests and other runs of ours that the methods' notes cite mostly used earlier builds of the programs."], "on r²SCAN": ["Aligned by the mean electrostatic potential, HSE06's valence-band top lies 0.80 eV below r²SCAN's, and its conduction-band bottom 0.29 eV above r²SCAN's, whose gap is 3.54 eV with the supercell's settings. Unless it is said below, a deep level stays put while those edges move, so its depth changes by that edge's shift.", "With r²SCAN, VASP also relaxed the states that are stable or nearly so in a larger supercell, of 190 atoms whose images lie 13.3 Å apart, and corrected them likewise. That changed their energies by +0.14 eV at +2, +0.13 eV at +1 with the hole trapped and −0.12 eV at 0. The results include those changes, while the structures are the first cell's. Any other charge takes the change of the nearest one that was repeated without a trapped carrier. Counting from the valence-band top, the first cell alone gave (+1/0) at 1.34 eV. A still larger cell might move (+1/0) and the formation energy by up to as much again, either way.", "At the level (+1/0) the hole is localised on a pair of O that were 2.37 Å apart. Its energy is taken from the orbital that it empties, in the distorted cell with that orbital filled, since r²SCAN would spread it out, and moves with the valence-band top from r²SCAN to HSE06.", "At a charge of 0, it has 6 O at 2.18 to 2.53 Å, where Ga had 6 O at 1.93 to 2.07 Å, and lies 0.5 Å off the site. At a charge of +1 the defect has the localised hole. It is shared by two O, which close from 2.37 to 2.17 Å and hold 46% and 30% of its orbital.", "At a charge of +2 it or the atoms near it can rearrange, but the best such structure that was found misses being stable by 0.25 eV where it comes nearest: it has 6 O at 2.16 to 2.63 Å, where Ga had 6 O at 1.93 to 2.07 Å, and lies 0.7 Å off the site, and one O atom has moved 1.1 Å off its site, and two O have formed a bond of 1.51 Å.", "At a charge of +1 the defect can capture an electron from the conduction-band bottom, which frees 3.56 eV. The atoms then move, by 2.5 amu^½ Å in mass-weighted distance, and give 1.29 eV to phonons, so the emission peaks at 2.27 eV. That relaxation includes its change of +0.04 eV from the first supercell to the larger one in r²SCAN, since that cell changed the two charges' energies unequally. Of the first supercell's 1.25 eV, 0.38 eV is the correction for the cell's size, mostly for the ions' polarisation beyond it. The motion and its forces are only those within the cell. By the forces that set off that motion, the phonons' mean energy is 67 meV, and so the Huang–Rhys factor is 19. That makes the band 0.69 eV wide at half its height in the cold, and 0.75 eV at 300 K. The two states' parabolas cross 1.0 eV up, which is the classical barrier to capture without light. Any error in HSE06's gap passes into these energies. Stiff modes rule the phonons' mean energy, so the Huang–Rhys factor is a lower bound. In our tests of an earlier version of this method in GaN, emission peaks were 0.15 to 0.9 eV too low, or 4 to 26% of its gap.", "At a charge of +2 at least one starting structure didn't settle, or moved atoms too far out for this cell, and is left out. Where La has a partly filled d or f shell, its levels are less sure, since r²SCAN misplaces such a shell.", "These further numbers aren't settled. A state at a charge of +3 isn't counted, since this method can't put a further, loosely held hole on the same footing as the trapped first one. If it is counted, then by r²SCAN's own states, at +4, +3, +2, +1 and 0, without the trapped one, (+3/0) lies 0.49 eV above the valence-band top.", "By this method a hole also traps itself in the perfect crystal, by 0.56 eV, so no more than the rest of its depth binds it to the defect.", "With the Fermi level at the valence-band top, the formation energy is 3.04 eV at a charge of +4. By these runs that charge is never stable, and in a larger cell the defect may not keep it.", "O₂ is taken as no richer than at 1000 K and 1 bar, and all else is at 0 K.", "HSE06 often makes so wide a gap too narrow, by a few tenths of an eV or, in the widest, by over 2 eV, so levels may lie further from one edge or both than is given, and one just inside the true gap may be missed. The edges' error also passes into the formation energies of charged states, and of those with a shallow or localised carrier.", "The chemical potentials rest on energies at 0 K in r²SCAN, by our DFT code, of the elements, the host and any competing phases, each relaxed within its symmetry and searched for lower magnetic states in small cells. Those phases were picked from lists of known and predicted crystals by earlier calculations and learned potentials' estimates, so one may have been missed. Unmeasured cells that seem to be only the host with a little of the guest weren't counted.", "The formation energy depends only on the difference between the two chemical potentials, and other pairs may give the same.", "The potentials depend on a compound of which our lists have no measured structure. If it isn't really so stable, the defect would usually cost less."], "on HSE06": ["Our DFT code then relaxed the perfect cell and six of the defect's structures in HSE06, on the same lattice. The perfect cell's atoms hardly moved. The valence-band top and the gap of 4.64 eV are HSE06's by our DFT code for the crystal's own cell, whose atoms were relaxed likewise, but on a k-mesh and with its symmetry kept. That hardly changed the gap.", "At a charge of +3, some of the holes are in a bond between the host's own O atoms. In HSE06 the lowest such bond that we found in the perfect crystal, calculated likewise, has its own level (+2/0) 0.39 eV above the valence-band top. The defect's state in HSE06 lies about as low as it would with such holes in such bonds far away (by that bond's energy in the first supercell), so they are taken as the host's, and that method counts no charge from +3 up. Whether a charge more positive than +1 is stable isn't known.", "At each structure's end our DFT code searched for a lower electronic state, with the net spin free. The atoms were held in that search, so it can miss a state that is lower only once they have moved. For the states that count it found none more than 0.03 eV lower.", "With r²SCAN, VASP also relaxed the states that are stable or nearly so in a larger supercell, of 190 atoms whose images lie 13.3 Å apart, and corrected them likewise. That changed their energies by +0.14 eV at +2, +0.13 eV at +1 and −0.12 eV at 0. HSE06 wasn't run in that cell, and its energies at those charges are given the same changes. A still larger cell might move a level by up to as much again, either way. Any other charge takes the change of the nearest one that was repeated without a trapped carrier. Where its own hole is spread and not trapped, that state takes the change of the one without it.", "As the Fermi level rises through the gap, the defect's charge seems to go from +3 to +1, then 0. (+3/+1) isn't settled, and came out 0.44 eV above the valence-band top and 4.20 eV below the conduction-band bottom. It takes more than one electron at once, but there the charge +2 lies 0.09 eV higher, so near that a negative U isn't shown. (+1/0) lies 0.66 eV above the valence-band top and 3.98 eV below the conduction-band bottom. No negative state was found to be stable in the gap.", "Counting from the valence-band top, the study from r²SCAN's energies, in the same gap, has (+1/0) at 1.08 eV. That study's energy at a charge of +1 isn't plain r²SCAN's, whose self-interaction tends to spread a carrier. The trapped hole's energy is taken from its orbital, as calculated in the same structure without that carrier.", "At a charge of 0, it has 6 O at 2.18 to 2.51 Å, where Ga had 6 O at 1.93 to 2.07 Å, and lies 0.5 Å off the site. At a charge of +1, with one unpaired electron and 84% of the atoms' spin on two O, it has 6 O at 2.19 to 2.54 Å, where Ga had 6 O at 1.93 to 2.07 Å, and lies 0.5 Å off the site. At a charge of +3, with one unpaired electron and 85% of the atoms' spin on two O, it has 7 O at 2.21 to 2.65 Å, where Ga had 6 O at 1.93 to 2.07 Å, and lies 0.6 Å off the site, and one O atom has moved 1.0 Å off its site, and two O have formed a bond of 1.44 Å.", "The defect's own relaxation in HSE06 gained 0.16 eV at +4, 0.10 eV at +3, 0.09 eV at +2, 0.02 eV at +1 and 0.01 eV at 0. With self-interaction taken out, the study in r²SCAN traps a hole 1.08 eV from the valence-band top, at a charge of +1. Methods can differ by half an eV or more on such a carrier, even on one structure.", "At a charge of +1 the defect can capture an electron from the conduction-band bottom, which frees 3.98 eV. The atoms then move, by 2.7 amu^½ Å in mass-weighted distance, and give 1.46 eV to phonons, so the emission peaks at 2.51 eV. That relaxation includes its change of +0.04 eV from the first supercell to the larger one in r²SCAN, since that cell changed the two charges' energies unequally. Of the first supercell's 1.42 eV, 0.34 eV is the correction for the cell's size, mostly for the ions' polarisation beyond it. The motion and its forces are only those within the cell. By the forces that set off that motion, the phonons' mean energy is 69 meV, and so the Huang–Rhys factor is 21. That makes the band 0.75 eV wide at half its height in the cold, and 0.80 eV at 300 K. The two states' parabolas cross 1.1 eV up, which is the classical barrier to capture without light. Any error in HSE06's gap passes into these energies. Stiff modes rule the phonons' mean energy, so the Huang–Rhys factor is a lower bound. This hybrid's light, as it's calculated here, wasn't checked against measurement.", "At a charge of +2 at least one starting structure didn't settle, or moved atoms too far out for this cell, and is left out. Where La has a partly filled d or f shell, its levels are less sure, since its starting structures and spins come from semilocal functionals, and a hybrid too can misplace such a shell.", "HSE06 often makes so wide a gap too narrow, by a few tenths of an eV or, in the widest, by over 2 eV, so levels may lie further from one edge or both than is given, and one just inside the true gap may be missed.", "The search can miss holes that are trapped on separate anions, and the hybrid was given a further start for them only where its notes say so, on one choice of atoms. So a state with several holes may lie lower than any here, by some tenths of an eV or more, which would move or add levels on the valence band's side."], "on DD-RSH-CAM": ["Our DFT code then relaxed the perfect cell and six of the defect's structures in DD-RSH-CAM, on the same lattice. The perfect cell's atoms moved by up to 0.01 Å, which gained 0.00 eV, and the defect's structures were given the same moves beforehand. The valence-band top and the gap of 5.89 eV are DD-RSH-CAM's by our DFT code for the crystal's own cell, whose atoms were relaxed likewise, but on a k-mesh and with its symmetry kept. That hardly changed the gap. DD-RSH-CAM's share of exact exchange falls from 100% at short range to 25% at long range, which is the inverse of the crystal's electronic permittivity, and is half way between at 0.3 Å.", "At a charge of +3, some of the holes are in a bond between the host's own O atoms. In DD-RSH-CAM the lowest such bond that we found in the perfect crystal, calculated likewise, has its own level (+2/0) 1.29 eV above the valence-band top. The defect's state in DD-RSH-CAM lies 0.06 eV higher than it would with such holes in such bonds far away (by that bond's energy in the first supercell), so they are taken as the host's, and that method counts no charge from +3 up. Whether a charge more positive than +1 is stable isn't known.", "At each structure's end our DFT code searched for a lower electronic state, with the net spin free. The atoms were held in that search, so it can miss a state that is lower only once they have moved. For the states that count it found none more than 0.03 eV lower.", "With r²SCAN, VASP also relaxed the states that are stable or nearly so in a larger supercell, of 190 atoms whose images lie 13.3 Å apart, and corrected them likewise. That changed their energies by +0.14 eV at +2, +0.13 eV at +1 and −0.12 eV at 0. DD-RSH-CAM wasn't run in that cell, and its energies at those charges are given the same changes. A still larger cell might move a level by up to as much again, either way. Any other charge takes the change of the nearest one that was repeated without a trapped carrier. Where its own hole is spread and not trapped, that state takes the change of the one without it.", "As the Fermi level rises through the gap, the defect's charge seems to go from +3 to +1, then 0. (+3/+1) isn't settled, and came out 1.31 eV above the valence-band top and 4.58 eV below the conduction-band bottom. It takes more than one electron at once (negative U), and there the charge +2 lies 0.23 eV higher. (+1/0) lies 1.63 eV above the valence-band top and 4.26 eV below the conduction-band bottom. No negative state was found to be stable in the gap.", "Counting from the valence-band top, the study from r²SCAN's energies, in HSE06's gap of 4.6 eV, has (+1/0) at 1.08 eV. That puts (+1/0) 3.56 eV below HSE06's conduction-band bottom. That study's energy at a charge of +1 isn't plain r²SCAN's, whose self-interaction tends to spread a carrier. The trapped hole's energy is taken from its orbital, as calculated in the same structure without that carrier.", "At a charge of 0, it has 6 O at 2.18 to 2.52 Å, where Ga had 6 O at 1.93 to 2.07 Å, and lies 0.5 Å off the site. At a charge of +1, with one unpaired electron and 72% of the atoms' spin on one O, it has 6 O at 2.20 to 2.56 Å, where Ga had 6 O at 1.93 to 2.07 Å, and lies 0.5 Å off the site. At a charge of +3, with one unpaired electron and 76% of the atoms' spin on one O, it has 7 O at 2.22 to 2.66 Å, where Ga had 6 O at 1.93 to 2.07 Å, and lies 0.6 Å off the site, and one O atom has moved 1.0 Å off its site, and two O have formed a bond of 1.44 Å.", "At a charge of +4 it can rearrange, but the best such structure that was found misses being stable by 0.36 eV where it comes nearest: it has 6 O at 2.18 to 2.46 Å, where Ga had 6 O at 1.93 to 2.07 Å, and lies 0.4 Å off the site, and one O atom has moved 2.1 Å off its site, and two O have formed a bond of 1.37 Å.", "The defect's own relaxation in DD-RSH-CAM gained 0.32 eV at +4, 0.27 eV at +3, 0.17 eV at +2, 0.47 eV at +1 and 0.03 eV at 0. With self-interaction taken out, the study in r²SCAN traps a hole 1.08 eV from the valence-band top, at a charge of +1. Methods can differ by half an eV or more on such a carrier, even on one structure.", "At a charge of +1 the defect can capture an electron from the conduction-band bottom, which frees 4.26 eV. The atoms then move, by 3.3 amu^½ Å in mass-weighted distance, and give 1.67 eV to phonons, so the emission peaks at 2.59 eV. That relaxation includes its change of +0.04 eV from the first supercell to the larger one in r²SCAN, since that cell changed the two charges' energies unequally. Of the first supercell's 1.63 eV, 0.34 eV is the correction for the cell's size, mostly for the ions' polarisation beyond it. The motion and its forces are only those within the cell. By the forces that set off that motion, the phonons' mean energy is 60 meV, and so the Huang–Rhys factor is 28. That makes the band 0.74 eV wide at half its height in the cold, and 0.82 eV at 300 K. The two states' parabolas cross 1.0 eV up, which is the classical barrier to capture without light. Any error in DD-RSH-CAM's gap passes into these energies. Stiff modes rule the phonons' mean energy, so the Huang–Rhys factor is a lower bound. This hybrid's light, as it's calculated here, wasn't checked against measurement.", "At a charge of +2 at least one starting structure didn't settle, or moved atoms too far out for this cell, and is left out. Where La has a partly filled d or f shell, its levels are less sure, since its starting structures and spins come from semilocal functionals, and a hybrid too can misplace such a shell.", "In our tests on oxides of Zn, Cd or main-group metals, DD-RSH-CAM's gap was usually wider than the measured one, in nine of them by 0.7 eV on average. So this gap may be too wide, and levels may lie nearer one edge or both than is given.", "The search can miss holes that are trapped on separate anions, and the hybrid was given a further start for them only where its notes say so, on one choice of atoms. So a state with several holes may lie lower than any here, by some tenths of an eV or more, which would move or add levels on the valence band's side."]}, "run_times": ["HSE06 single point, with a search for lower states, in our DFT code, 2 runs (80 atoms): 152 to 212 s each on 8 vCPUs (AMD EPYC).", "HSE06 relaxation, with a search for lower states, in our DFT code, 7 runs (80 atoms): 111 to 1,567 s each on 8 vCPUs (AMD EPYC, Intel Xeon).", "HSE06 band edges of the host in our DFT code (10 atoms): 11 s on 16 vCPUs (AMD EPYC).", "HSE06 relaxation of the host's own cell in our DFT code (10 atoms): 19 s on 8 vCPUs (AMD EPYC).", "DD-RSH-CAM single point, with a search for lower states, in our DFT code, 2 runs (80 atoms): 229 to 341 s each on 8 vCPUs (AMD EPYC).", "DD-RSH-CAM relaxation, with a search for lower states, in our DFT code, 7 runs (80 atoms): 235 to 4,412 s each on 8 vCPUs (AMD EPYC, Intel Xeon).", "DD-RSH-CAM band edges of the host in our DFT code (10 atoms): 16 s on 16 vCPUs (AMD EPYC).", "DD-RSH-CAM relaxation of the host's own cell in our DFT code (10 atoms): 51 s on 8 vCPUs (AMD EPYC).", "DD-RSH-CAM band edges of the host in our DFT code (10 atoms): 34 s on 8 vCPUs (AMD EPYC).", "HSE06 single point of a reference in our DFT code, 2 runs (4 atoms): 37 to 67 s each on 8 vCPUs (AMD EPYC).", "r²SCAN single point, with a search for lower states, in our DFT code, 3 runs (80 atoms): 33 to 57 s each on 8 vCPUs (AMD EPYC, Intel Xeon).", "r²SCAN single point of a reference in our DFT code, 2 runs (4 atoms): 4 to 5 s each on 8 vCPUs (AMD EPYC)."]}